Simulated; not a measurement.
{"formula": "BaPTe3", "space_group": "P2_1/c", "property": "dielectric response", "method": {"name": "r²SCAN perturbation theory for the field, and r²SCAN+rVV10 finite displacements for the vibrations, at 0 K", "program": "dft", "known_error": "In our tests against measurements, in r²SCAN, electronic permittivities of main-group and closed-shell compounds were typically 4% too high (65 crystals), and static ones under 20 were 4% off (85, mostly measured at room temperature)."}, "notes": ["In our tests on crystals that have gaps under 1.5 eV and no Pb or Bi, the electronic permittivity was up to 40% off.", "The indices and the reflectance, at normal incidence, hold well below the gap and above the vibrations, and the polarisability is by Clausius and Mossotti's relation. A single permittivity is a mean over directions, and the single index and the reflectance follow from the mean electronic permittivity. The principal indices are listed lowest first, and the birefringence is their spread.", "Tensors have x along a and y in the plane of a and b, and a Born tensor is that of the atom at its site's listed position, with a row for each direction of the field. An element's sites are numbered in the structure's order.", "The listed frequencies are harmonic, at Γ and transverse, with each degenerate set given once. Stability away from Γ wasn't calculated.", "The values leave out spin–orbit coupling.", "The remaining notes are on the crystal's structure and ground state.", "The gap in r²SCAN+rVV10 is typically 20 to 30% too narrow, by our tests."], "caution": "Some of these results are doubtful; see the notes after them.", "structure": {"cell": {"a": 7.745, "b": 8.346, "c": 13.169, "beta": 124.66}, "sites": [["Ba", "4e", 0.2212, 0.0903, 0.2531], ["P", "4e", 0.1023, 0.6046, 0.0579], ["Te", "4e", 0.1449, 0.1991, 0.9597], ["Te", "4e", 0.2718, 0.7159, 0.9617], ["Te", "4e", 0.3493, 0.5023, 0.2667]], "relaxed_in": "r²SCAN+rVV10", "starting_structure": "a calculated one from the Alexandria database"}, "values": {"static_permittivity": 11.7, "electronic_permittivity": 8.36, "ionic_permittivity": 3.3, "refractive_index": 2.89, "principal_refractive_indices": [2.845, 2.857, 2.968], "birefringence": 0.123, "reflectance_below_the_gap": 0.236, "electronic_polarisability_Å3_per_formula_unit": 29.7, "static_permittivity_tensor": [[12.2, 0, -0.5], [0, 10.8, 0], [-0.5, 0, 12.0]], "electronic_permittivity_tensor": [[8.2, 0, -0.16], [0, 8.1, 0], [-0.16, 0, 8.77]], "born_charges_e": [{"site": "Ba", "mean": 2.65, "tensor": [[2.72, 0.04, -0.12], [0.36, 2.59, -0.07], [-0.03, -0.32, 2.63]]}, {"site": "P", "mean": 1.15, "tensor": [[1.16, -0.34, -0.46], [-0.1, 1.05, -0.03], [0.41, -0.25, 1.23]]}, {"site": "Te1", "mean": -1.2, "tensor": [[-1.25, 0.32, 0.33], [0.1, -1.34, -0.14], [-0.03, 0.07, -1.0]]}, {"site": "Te2", "mean": -1.18, "tensor": [[-1.19, 0.35, -0.24], [0.17, -1.2, -0.49], [-0.54, -0.83, -1.15]]}, {"site": "Te3", "mean": -1.42, "tensor": [[-1.44, 0, 0.5], [-0.07, -1.09, -0.44], [0.19, 0.05, -1.72]]}], "infrared_active_frequencies_cm-1": [40, 43, 46, 53, 62, 64, 65, 69, 69, 78, 81, 81, 84, 88, 94, 97, 100, 100, 108, 121, 124, 231, 234, 355, 357, 371, 378], "permittivity_that_each_adds": [0.33, 0.06, 0.01, 0.24, 0.01, 0.11, 0.02, 0.0, 0.44, 0.16, 0.07, 0.25, 0.21, 0.0, 0.23, 0.02, 0.08, 0.5, 0.18, 0.01, 0.16, 0.05, 0.05, 0.0, 0.05, 0.01, 0.04], "other_optical_frequencies_cm-1": [38, 40, 44, 51, 54, 57, 58, 67, 71, 76, 81, 82, 85, 90, 92, 99, 100, 102, 103, 103, 112, 113, 145, 146, 371, 374, 388, 393, 397, 400], "highest_polar_longitudinal_frequency_cm-1": 380}, "ground_state": {"method": "r²SCAN+rVV10", "program": "dft", "energy_above_hull_meV_per_atom": 16, "magnetic_order": "none"}, "notes_on_the_results": {"notes": ["The least direct gap is only 1.48 eV in r²SCAN+rVV10, whose gaps are usually too narrow, so the electronic permittivity and the figures that grow with it may be too large. In our tests r²SCAN's ε∞ was 7% above measurement in GaAs, but 29% in Cu₂O, whose band edge has d states.", "Of the 3.30 that the ions add to the mean permittivity, 0.50 comes from the vibration at 100 cm⁻¹ (kinetic energy 66% Te and 33% Ba), 0.44 from that at 69 cm⁻¹ (61% Te and 33% Ba) and 0.33 from that at 40 cm⁻¹ (77% Te and 17% Ba). The polar vibrations' mean frequency, weighted by what each adds and taken over inverse squares, is 70 cm⁻¹.", "The lowest optical vibration's kinetic energy is 59% Te and 40% Ba, and the highest one's 98% P.", "The structure's symmetry forbids piezoelectricity."]}, "run_times": {"this_property": ["r²SCAN+rVV10 finite-difference Γ-point phonons with their ground state (20 atoms, 36 k-points): 3.6 min on 16 vCPUs (AMD EPYC).", "r²SCAN DFPT permittivity and Born charges with their ground state (20 atoms, 36 k-points, further k-points of its own for the field's response): 81 s on 16 vCPUs (Intel Xeon).", "Together these used 79 vCPU-minutes."]}}